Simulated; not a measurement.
{"formula": "Cs2CoVS4", "space_group": "Fddd", "property": "band gap", "method": {"name": "HSE06, without phonons or spin–orbit coupling", "program": "dft", "known_error": "In our tests on 44 magnetic insulators of 3d metals, HSE06 missed the measured gap, mostly an edge of absorption, by 0.7 eV on average, and was usually too wide."}, "notes": ["Whether the gap is direct is judged in the zone of the magnetic cell, which is twice as large as the crystal's primitive cell and folds its bands.", "HSE06 can open a false gap in a magnetic chalcogenide, pnictide or intermetallic compound of V, Cr, Fe, Co or Ni that is really a metal, or make a real gap far too wide: in one of our tests three times the measured one.", "The remaining notes are on the crystal's structure and ground state.", "r²SCAN's large moments can open a gap in a chalcogenide or pnictide of Fe, Co or Ni that is really a metal, as FeSe is, though a real gap may also be over twice as wide.", "r²SCAN+rVV10 can choose the wrong magnetic order, or give one to a crystal that really has none."], "caution": "The crystal's structure or ground state is in some doubt; see the notes after the results.", "structure": {"origin_choice": 2, "cell": {"a": 5.448, "b": 13.757, "c": 24.36}, "sites": [["Cs", "16g", 0.125, 0.125, 0.4485], ["Co", "8a", 0.125, 0.125, 0.125], ["V", "8b", 0.125, 0.125, 0.625], ["S", "32h", 0.1183, 0.2855, 0.9253]], "relaxed_in": "r²SCAN+rVV10", "starting_structure": "a calculated one from the Alexandria database"}, "values": {"band_gap_eV": 1.65, "gap_type": "direct", "least_direct_gap_eV": 1.65}, "ground_state": {"method": "r²SCAN+rVV10", "program": "dft", "energy_above_hull_meV_per_atom": 0, "band_gap_eV": 0.71, "magnetic_order": "antiferromagnetic", "kind_of_order_is_decided_in_this_method": false}, "notes_on_the_results": {"notes": ["The remaining notes are on the crystal's structure and ground state.", "The magnetic order is undecided, since the lowest states are too close to rank with confidence.", "The gap depends on the order: in r²SCAN+rVV10 and on the same k-points, another state, with a net moment of 2.0 μB per formula unit, has a gap that is 0.09 eV narrower."]}, "run_times": {"this_property": ["HSE06 single point with band energies (32 atoms, 6 k-points, bands at 7 k-points, spin-polarised): 79 s on 32 vCPUs (AMD EPYC)."]}}